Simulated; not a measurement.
{"formula": "Mn3Pd12Au", "space_group": "P4/mmm", "property": "electric field gradients and quadrupole couplings", "method": {"name": "r²SCAN", "program": "dft", "known_error": "In our tests on 74 crystals, none a known magnet or with a U, 83 quadrupole couplings lay typically 10% from the measured ones, but small ones can be far off, and in four salts with nearly degenerate d orbitals Fe's Mössbauer splittings were mostly 1.6 to 3 times too large."}, "notes": ["Spin–orbit coupling is left out, which can move the gradients at and beside Au. In our tests it moved some heavy elements' by next to nothing, and Bi's in Bi₂Se₃ by over half.", "The gradients are those of the magnetic state, whose order, uneven filling of the orbitals or slight distortion can give a site a gradient or an asymmetry that the structure's symmetry forbids.", "The remaining notes are on the crystal's structure and ground state.", "r²SCAN can give a metal moments that are too large, or that the real one lacks, and can choose the wrong order."], "caution": "Some of these results are doubtful; see the notes after them.", "structure": {"cell": {"a": 3.913, "c": 15.708}, "sites": [["Mn", "1a", 0, 0, 0], ["Mn", "2g", 0, 0, 0.248], ["Pd", "1c", 0.5, 0.5, 0], ["Pd", "1d", 0.5, 0.5, 0.5], ["Pd", "2h", 0.5, 0.5, 0.2471], ["Pd", "4i", 0, 0.5, 0.1237], ["Pd", "4i", 0, 0.5, 0.3704], ["Au", "1b", 0, 0, 0.5]], "relaxed_in": "r²SCAN", "starting_structure": "a calculated one from the Alexandria database"}, "values": {"sites": null}, "ground_state": {"method": "r²SCAN", "program": "dft", "energy_above_hull_meV_per_atom": 5, "magnetic_order": "antiferromagnetic", "kind_of_order_is_decided_in_this_method": false}, "notes_on_the_results": {"notes": ["The gradients are for atoms at rest. Vzz is the tensor's principal value of largest size, in 10²¹ V/m², and η its asymmetry. C_Q is the size of eQVzz/h, for ¹⁹⁷Au, which has spin 3/2 and Q = +547 mb (Stone, IAEA, INDC(NDS)-0833, 2021). A site's number counts its element's sites in the structure's order. None is given as a value, since a gradient at Au didn't settle.", "The gradient at Au didn't settle, since its Vzz of about +1.59 changes by 0.65 on a coarser mesh of k-points.", "Vzz at other sites: Mn1 −0.06, Mn2 −0.21, Pd1 −2.74, Pd2 +2.52, Pd3 −2.03, Pd4 −2.65, Pd5 +0.16. Vzz at Pd5 is unsure, since it changes much with the k-points.", "At another element's site that isn't called unsure, a coarser mesh of k-points may change the gradient by up to a quarter, or by 0.04 × 10²¹ V/m² where it is small.", "The remaining notes are on the crystal's structure and ground state.", "The magnetic order is undecided, since the lowest states are too close to rank with confidence."]}, "run_times": {"this_property": ["r²SCAN single point with electric field gradients, 2 runs (32 atoms, spin-polarised, 800 eV cutoff): 76 s (128 k-points) and 7.0 min (200 k-points) on 16 vCPUs."]}}